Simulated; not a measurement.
{"film": "Ti5Si3", "face": "Ti₅Si₃(0001)", "precursor": "Ti(C6H6)2", "co_reactants": ["SiH4"], "abbreviations": {"C6H6": "benzene, C6H6"}, "about": "A calculated cycle of thermal atomic layer deposition (ALD), in growth on one face of the film itself, so it says nothing of nucleation on another material. Its values are calculated, and use a measurement only where they say so. The precursor and the process may never have been tried, and volatility wasn't calculated. * marks an adsorbed species, (g) a gas and (s) a solid. Formulas show which atoms are joined, and no multiple bonds.", "caveat": "In rev-vdW-DF2's tests of this slab with Cl, CO and an adatom, a finer k-mesh than the energies' moved an energy of adsorption by up to 0.005 eV (0.2%), and more held layers by 0.08 eV (3.8%), where the percentages are of those energies' mean size. The moments lie in the slab's held underside, and the calculated crystal has none. They vary by a few μB a cell with the method and the k-mesh, at little cost in energy. r²SCAN+rVV10 would make the clean slab a stronger magnet, and 10 meV an atom lower than without spin, but that state isn't used.", "series": ["Thermal ALD on Ti₅Si₃(0001) with SiH4, in which the metal's precursor changes", "Thermal ALD on Ti₅Si₃(0001) from Ti(C6H6)2, in which the co-reactant changes", "Thermal ALD from Ti(C6H6)2 and SiH4, in which the film or its face changes"], "conditions": "Ti(C6H6)2 at 10 Pa for 2 s, then SiH4 at 100 Pa for 10 s, each followed by 5 s in vacuum.", "method": {"slab": "The slab was cut from the crystal at rev-vdW-DF2's lattice (a = 7.444, c = 5.105 Å), and is 7.7 Å thick, with its lowest 53% of atoms held and Si and Ti outermost. In rev-vdW-DF2 it had the lowest surface energy of 13 endings of 3 low-index faces that aren't polar, each in its smallest cell, at chemical potentials midway between those of the film's equilibria with its two neighbouring solids. It's a magnet in rev-vdW-DF2, with up to 0.3 μB on an atom, and the learned potentials that proposed its structures take no spin.", "dft": "Plane-wave PAW DFT in our DFT code. Each adsorbed fragment and each step was calculated alone on a slab about 11 to 14 Å wide. Learned potentials proposed poses and paths, and rev-vdW-DF2 gave the structures and the adsorbates' harmonic vibrations. r²SCAN+rVV10, optB88-vdW and RPBE are single points on those. optB88-vdW is close kin to rev-vdW-DF2, so their agreement shows little. RPBE has no dispersion, and can leave a molecule unbound on those structures, which acts as a false barrier to its landing, so its kinetics means little for bulky precursors. r²SCAN+rVV10 would make this slab a magnet, so for states with a moment it ran without spin, and rev-vdW-DF2's change with spin was added. ", "network": "The steps were listed by rule: the loss of each ligand, the scissions of small fragments, chosen transfers of H and of ligands, and the ways to volatile products. A step outside that list may be faster. A metal complex or silane that any of our cycles doses is taken only in the pose in which it lands, even where a step makes it on the face. Some have a form that is lower by 0.2 to about 2 eV, so such a step can be far too slow. A larger ligand breaks down only by the one or two routes that a rough search with the learned potential PET-MAD found easiest, and takes H in one order. That choice matters: for one Ru precursor, adding other cycles' carbon fragments cut the growth 7 to 600 times, and the precursor's own deposition thousands of times.", "rates": "Harmonic transition-state theory, on the adsorbates' own modes less a saddle's lowest, with those under 50 cm⁻¹ raised to that, and ideal gases with their full entropy. There's no tunnelling, and equivalent paths count once. Diffusion and a molecule's landing in its adsorbed state are assumed to have no barrier. An atom joins or leaves a solid, with no barrier, as a bare adatom. On a flat face a lone one usually lies well above the solid, so the last ligand may leave more easily at a real step or island. A metal atom can also do so with one of the face's O, as at a kink, and in a further run with one halogen. Either can give etching, which may or may not be real. Where DFT's layers of a compound film's own elements, or of Al or Zn, gather into islands, atoms also pass straight between those and the solids, which can speed etching as well as growth, though a step's values are a lone adatom's. Other atoms first have to leave theirs.", "simulation": "Our own mean-field rate equations, with 15 sites a nm² and nothing fitted to measurements, ran from the clean face for up to 100 cycles. Residues can go on building up for thousands, so even a growth that isn't marked as still changing may later fall, or stop. By-products never return, one with a metal, Si or B but no C or H leaves no faster than its vapour pressure in that functional allows (where it isn't also a reactant, and the calculated solids and 100 Pa of O2 can make it up; RPBE's is often many powers of ten above the others', and can give false etching), and the face keeps its structure. In a cycle, residues stay on top and block the face, and a solid that their chemical potentials favour is only noted. The precursor was also run by itself, on the steps that all its cycles on this face share, and once more with its metal's carbides, nitrides, oxides and phosphides free to grow and one atomic layer of the film within reach. Any carbon of its own can also become graphite, with no barrier, in a third such run, and in no other. In those three its own O, and its N except on a nitride, are crowded as its other fragments are. No other solid has a surface of its own, so the model can miss the growth of an oxide that ends a real window. The cycles ended sooner only where they repeated exactly, or were very slow to integrate. Any others are marked as still changing if their deposit varied by over 5% plus 0.005 atoms a nm² in the last 30, unless they swing. A swing's mean can depend on the time steps. The metal and each calculated compound of the film's two elements can grow, with no barrier to nucleation or to mixing, though a bare metal atom reaches a compound only through its pure solid, and one atomic layer of the earlier film can react in each cycle, or in the whole of a reactant's run by itself. Many windows rest on that depth. Si or B that nothing takes up stays adsorbed, so its dose limits itself by assumption. Bare foreign adatoms that are under 1e-20 a site name no solid, unless the face also holds islands of them, or bare carbon chains.", "crowding": "A fragment's binding weakens as in DFT's layers of it, or of one with the same two or more atoms other than H, and steeply beyond the densest, which a small cell can make too sharp for a large ligand. Any other, and NH3, is raised by the layer's spreading pressure times its van der Waals footprint, and if it's volatile by at most its binding. Any attraction in DFT's layers is left out, unless single atoms gather into islands. A gas with a calculated vapour pressure counts as volatile above 1e-4 Pa, a sharp switch that can itself start or stop the growth. Only this cycle's own layers lend their curves, so another cycle on this face may crowd the same fragment differently. A molecule that may lie on top of the layer takes almost no room, so one that evaporates slowly can pile up past a layer. A metal complex's saddle is raised as its reactants are, and any other by the mean of its two sides. There are no hydrogen bonds between unlike species, so NH3 and H2O are hindered too much. In 5678 of our rev-vdW-DF2 calculations of a fragment or a saddle in a layer of another, made after this rule was chosen, the mean rise was 0.52 eV, and 0.80 eV by this rule, whose mean error was 0.50 eV (77% of the rises' mean size). 40% of those layers were of O, CO, Cl or F, and 75% on pure metals. A full layer can jam, since a step's products need their whole size in it, which can give a false lack of growth. Growth can be very sensitive to those sizes: making one residue 7% smaller cut one cycle's a hundredfold, and giving fragments that differ only in H their own sizes, in place of one, moved some onsets by over 200 K, in several functionals alike. The model also assumes that H crowds only H, that bare metal atoms crowd only each other, that a co-reactant's own O, N, halogen, Si, B, Al or Zn species crowd only each other (but for O beside a halide or oxide precursor), and that all the rest crowd each other. In DFT's layers those groups do crowd each other. The assumption stands in for a real layer's defects and for reactions on top of it, so the groups' amounts can add up to more than a real face holds. One further run has a single group. Where a layer was calculated in two cells, and its lone fragment binds more strongly in the wider one than in the narrower, that gain is left out, as is any smaller repulsion."}, "checks_against_measurements": ["This model missed our pass mark against published processes (70% of each outcome right, and temperatures within 50 K, better than guessing their median and 75% in order). So did an earlier version, whose cases guided its changes. It ran at its own doses, on flat faces, and is fitted to no case, but wasn't built blind to any. Growth counted, self-limited or not, at any temperature that the paper tried, unless one foreign solid stayed favoured. The figures are rev-vdW-DF2's. Its new cases are too few for a pass. Of 6 processes that grew the metal, it grew it in 3, but all of those are just old cases with one more dose. In 6 that grew an oxide or a nitride, it grew no metal, but nothing else either. For 7 precursors, its temperatures of decomposition were a mean 219 K from the published ones (42% of the absolute temperature; +162 K with its sign), or 120 K (23%; +40 K) if their carbon can become graphite, against 85 K for guessing their median. Many of the published ones are only upper bounds, and one is disputed. On the old cases, which are no test of the changes, it grew the metal in 19 of the 24 that did (RPBE in 4, and rev-vdW-DF2 in 2 if every adsorbate crowds every other), and wrongly in 3 of the 11 that didn't. It was off by 78 K (16%; +58 K) in 18 lowest reported temperatures of growth, against 47 K for guessing, and by 267 K (50%; +255 K) in 8 of decomposition, or 126 K (24%; +37 K) with graphite, against 86 K. Temperatures outside 50 to 650 °C count as those ends, and without graphite 9 of the 15 precursors didn't decompose below 650 °C. Most of the processes that grew the metal burn the ligands of Ru, Rh or Ir, and none confirms the model's growth from a chloride, or of a silicide or an aluminide.", "The model also missed our pass mark on published processes for Co, Cu, Ni, Pt, W and four nitrides, with no silicide or aluminide among them. They were listed beforehand, but the model was then changed after runs on closely related cycles, and a few weren't calculated. In rev-vdW-DF2 it grew the metal in 13 of 15 that did (7 if every adsorbate crowds every other, and 4 in RPBE), though two of those were only a Cu precursor's own decomposition. The count stayed at 13 until more of nitrogen's steps were added, which made it 14, but that came after these results had been seen, so the gain is no test. It grew the metal in just 2 of 12 more that had been set aside as poorer tests. It grew a conducting nitride in 2 of 10 that did, and only from 450 °C. Of 28 that gave an oxide, another nitride or nothing, it wrongly grew the conductor in 11 (4 with that crowding), and nothing in 14. With O₂ or O₃ as the only co-reactant, all 12 processes of Co, Cu, Ni and W really gave oxides, but it gave the metal in 7. It was off by a mean 122 K (23% of the absolute temperature; +89 K with its sign) in 11 lowest reported temperatures of growth, most of all on the nitrides, against 79 K for guessing their median. In 11 temperatures of decomposition, many only bounds and none on Cu or Ni, it was off by 264 K (51%; +264 K), or 135 K (26%; +84 K) with graphite, against 66 K. Those figures count as 650 °C the 2 that didn't grow below that, and the 7 that didn't decompose (1 with graphite).", "Against the tabulated enthalpies of 26 whole reactions of 12 precursors (halides, carbonyls and RuO₄), for each molecule of precursor, the mean absolute error was 1.57 eV (47% of the mean size) in rev-vdW-DF2, 1.59 (47%) in r²SCAN+rVV10, 1.94 (57%) in optB88-vdW and 1.76 (52%) in RPBE. Every one was too far uphill in every method, so the methods' spread doesn't show this error. VASP repeated three of them in all but RPBE, and was a further 0.05 to 0.36 eV uphill (2% to 13% of the error). In rev-vdW-DF2, 93 differences between them of over 0.3 eV (5.1 on average) were 15% off, and 95% had the right sign. So rev-vdW-DF2 missed our pass mark (0.5 eV and 15%). For 3 that burn two precursors' ligands, the mean absolute error was 5.53 eV (8.9% of the mean size) in rev-vdW-DF2, 4.46 (7.1%) in r²SCAN+rVV10, 5.67 (9.1%) in optB88-vdW and 4.88 (7.8%) in RPBE. So rev-vdW-DF2 missed our pass mark (the same).", "Against 15 barriers of small molecules on Ru, Rh, Ir and NiAl, derived from measurements (three are those of functionals that match molecular beams, one of them RPBE), the mean absolute error was 0.41 eV (46% of the mean size) in rev-vdW-DF2, 0.50 (55%) in r²SCAN+rVV10, 0.35 (39%) in optB88-vdW and 0.16 (18%) in RPBE. On average rev-vdW-DF2 put the 7 from the gas 0.56 eV (77%) too low, the 5 splittings on the surface 0.29 eV (31%) too low and the 3 recombinations 0.28 eV (22%) too high. In rev-vdW-DF2, 29 differences between them of over 0.2 eV (0.87 on average) were 58% off, and 86% had the right sign. So rev-vdW-DF2 missed our pass mark (0.2 eV and 25%, with differences under 50% off and 85% right in sign). RPBE met it. Trends between faces are barely tested. No measured case had a halogen, a precursor or a large ligand, or was on Mo or a silicide.", "Against 9 binding energies of H, O and small molecules on Ru, Rh and Ir, derived from measurements, the mean absolute error was 0.33 eV (29% of the mean size) in rev-vdW-DF2, 0.49 (43%) in r²SCAN+rVV10, 0.33 (29%) in optB88-vdW and 0.29 (25%) in RPBE. In rev-vdW-DF2, all of them were too strong. RPBE's error is mostly that of NH₃ and two alkanes, which it binds too weakly or not at all. In rev-vdW-DF2, 7 differences between them of over 0.2 eV (0.61 on average) were 25% off, and 100% had the right sign. So rev-vdW-DF2 missed our pass mark (0.2 eV and 25%, with differences under 50% off and 85% right in sign). Trends between faces are barely tested. No measured case had a halogen, a precursor or a large ligand, or was on Mo or a compound."], "this_network": {"fragments": 50, "steps": {"with a saddle": 56, "with no saddle on their lowest proposed path": 4}, "layers": 11}, "how_steps_are_given": "Each functional's list is the reaction energy and the barrier (electronic, in eV), and log10 of the rate constant per second at 200, 300 and 400 °C. All are for the bare face, and count from reactants that lie apart, so crowding changes them. A rate is the constant times each reactant's coverage, and a landing's is for one site at its dose's pressure. The bonds and the prefactor are rev-vdW-DF2's, and the prefactor goes with the electronic barrier at 300 °C. The lists of fastest steps rank only scissions, chosen transfers and desorption, and not additions or most other reverse steps, which may be faster.", "cycle": {"simulation": "rev-vdW-DF2's at 400 °C", "outcome": "no growth of Ti5Si3, with solid SiC favoured", "route": "A closed route for one unit of film, which doesn't run at any useful rate. It's pieced together from the commonest steps in any of that simulation's cycles, with a preference for taking up a co-reactant and for ordinary by-products.", "net": {"reaction": "5 Ti(C6H6)2(g) + 3 SiH4(g) → Ti5Si3(s) + 10 C6H6(g) + 6 H2(g)", "electronic energy, and free energy at 200, 300 and 400 °C with each gas at 1 bar, in eV": {"rev-vdW-DF2": [-6.23, -11.0, -11.97, -12.95], "r²SCAN+rVV10": [-6.07, -10.83, -11.8, -12.78], "optB88-vdW": [-6.08, -10.84, -11.81, -12.79], "RPBE": [-8.28, -13.04, -14.01, -14.99]}, "agreement": "The functionals agree on the sign at 300 °C, where they differ by up to 2.21 eV, or 18% of its mean size.", "by_other_methods": {"about": "Enthalpy at 298 K, partly from measurement. The gases and the solid's free atoms are in each method, in Gaussians, with rev-vdW-DF2's vibrations. The atoms condense by their elements' measured enthalpies of sublimation (CRC Handbook, 2000), and a compound forms from its elements in rev-vdW-DF2. It has no spin–orbit coupling, whose lowering of a heavy atom would put deposition further downhill. No rate or simulation uses it. Against the tabulated enthalpies of 12 reductions of gaseous halides and oxides by H₂, the mean absolute error was 0.46 eV (20% of the mean size) in ωB97M-V, 0.55 (23%) in ωB97M(2) and 0.35 (15%) in CCSD(T). So ωB97M-V missed our pass mark (0.5 eV and 15%). On the 26 reactions by which the slabs' methods were checked, the mean absolute error was 0.72 eV (21% of the mean size) in ωB97M-V, 0.85 (25%) in ωB97M(2) and 0.32 (9.4%) in CCSD(T). On the 3 that burn ligands, the mean absolute error was 1.68 eV (2.7% of the mean size) in ωB97M-V, 1.68 (2.7%) in ωB97M(2) and 0.32 (2.1%) in CCSD(T) (on the 1 that gave a value). No scored case had Rh or Ir.", "enthalpy_at_25_°C_eV": {"CCSD(T)": -6.03, "ωB97M-V": -10.8, "ωB97M(2)": -6.86}}}, "doses": [{"dose": "Ti(C6H6)2", "sum": "5 Ti(C6H6)2(g) + 3 Si* → Ti5Si3(s) + 10 C6H6(g)", "steps": [{"step": "Ti(C6H6)2(g) → Ti(C6H6)2*", "times": "5", "rev-vdW-DF2": [-2.57, 0.0, 3.8, 3.7, 3.7], "r²SCAN+rVV10": [-2.69, 0.0, 3.8, 3.7, 3.7], "optB88-vdW": [-2.52, 0.0, 3.8, 3.7, 3.7], "RPBE": [-0.5, 0.0, 3.1, 2.3, 1.7]}, {"step": "Ti(C6H6)2* → Ti(cyclo[CCHCHCHCHCH])(C6H6)* + H*", "times": "5", "rev-vdW-DF2": [-2.62, 0.14, 12.8, 12.8, 12.8], "r²SCAN+rVV10": [-2.72, 0.12, 13.0, 13.0, 13.0], "optB88-vdW": [-2.42, 0.21, 12.0, 12.2, 12.3], "RPBE": [-1.85, 0.33, 10.7, 11.1, 11.4], "bonds_at_the_saddle": "C–H 1.43 Å", "log10_prefactor": 14.0}, {"step": "Ti(cyclo[CCHCHCHCHCH])(C6H6)* → Ti(C6H6)* + cyclo[CCHCHCHCHCH]*", "times": "5", "rev-vdW-DF2": [0.23, 1.46, -3.6, -0.7, 1.4], "r²SCAN+rVV10": [0.27, 1.55, -4.5, -1.5, 0.7], "optB88-vdW": [0.25, 1.33, -2.3, 0.4, 2.3], "RPBE": [0.06, 1.0, 1.3, 3.3, 4.8], "bonds_at_the_saddle": "Ti–C 2.53 Å", "log10_prefactor": 12.1}, {"step": "Ti(C6H6)* → Ti* + C6H6*", "times": "10", "rev-vdW-DF2": [0.37, 0.92, 3.0, 4.7, 5.9], "r²SCAN+rVV10": [0.45, 1.08, 1.2, 3.3, 4.7], "optB88-vdW": [0.41, 0.94, 2.7, 4.5, 5.8], "RPBE": [0.44, 1.05, 1.6, 3.6, 5.0], "bonds_at_the_saddle": "Ti–C 3.10 Å", "log10_prefactor": 12.8}, {"step": "C6H6* → C6H6(g)", "times": "10", "rev-vdW-DF2": [1.93, 1.93, -3.7, -0.1, 2.3], "r²SCAN+rVV10": [2.06, 2.06, -5.0, -1.2, 1.4], "optB88-vdW": [1.8, 1.8, -2.3, 1.0, 3.3], "RPBE": [0.38, 0.38, 12.9, 13.1, 13.1], "log10_prefactor": 16.9}, {"step": "Ti* + cyclo[CCHCHCHCHCH]* → Ti(cyclo[CCHCHCHCHCH])*", "times": "5", "note": "Its lowest proposed path only rose, with no saddle, so the barrier is a lower bound for that path.", "rev-vdW-DF2": [-0.35, 0.69, 6.4, 7.7, 8.6], "r²SCAN+rVV10": [-0.39, 0.68, 6.5, 7.7, 8.6], "optB88-vdW": [-0.33, 0.6, 7.4, 8.5, 9.2], "RPBE": [-0.23, 0.47, 8.8, 9.6, 10.2], "log10_prefactor": 13.7}, {"step": "Ti(cyclo[CCHCHCHCHCH])* + H* → Ti(C6H6)*", "times": "5", "rev-vdW-DF2": [0.8, 1.56, -3.3, -0.2, 1.9], "r²SCAN+rVV10": [0.77, 1.58, -3.5, -0.4, 1.7], "optB88-vdW": [0.66, 1.45, -2.0, 0.8, 2.7], "RPBE": [0.41, 0.97, 3.1, 5.0, 6.4], "bonds_at_the_saddle": "C–H 1.55 Å", "log10_prefactor": 13.5}, {"step": "Ti* → Ti(s)", "times": "5", "reaction_energy_eV": {"rev-vdW-DF2": 0.0, "r²SCAN+rVV10": -0.03, "optB88-vdW": -0.03, "RPBE": 0.03}}, {"step": "5/3 Ti(s) + Si* → 1/3 Ti5Si3(s)", "times": "3", "reaction_energy_eV": {"rev-vdW-DF2": -1.81, "r²SCAN+rVV10": -2.02, "optB88-vdW": -1.73, "RPBE": -1.91}}]}, {"dose": "SiH4", "sum": "3 SiH4(g) → 6 H2(g) + 3 Si*", "steps": [{"step": "SiH4(g) → SiH4*", "times": "3", "rev-vdW-DF2": [-2.4, 0.0, 5.2, 5.1, 5.1], "r²SCAN+rVV10": [-2.57, 0.0, 5.2, 5.1, 5.1], "optB88-vdW": [-2.27, 0.0, 5.2, 5.1, 5.1], "RPBE": [-1.66, 0.0, 5.2, 5.1, 5.1]}, {"step": "SiH4* → SiH3* + H*, with no saddle by assumption", "times": "3", "note": "Many starts of SiH4* fell apart as they relaxed on the learned potential PET-MAD, so the simulation lets it split and rejoin with no saddle, beside any path that has one. DFT didn't test that.", "reaction_energy_eV": {"rev-vdW-DF2": -1.04, "r²SCAN+rVV10": -1.08, "optB88-vdW": -1.04, "RPBE": -0.99}}, {"step": "SiH3* → SiH2* + H*", "times": "3", "rev-vdW-DF2": [-0.64, 0.56, 7.4, 8.4, 9.1], "r²SCAN+rVV10": [-0.66, 0.68, 6.1, 7.3, 8.2], "optB88-vdW": [-0.6, 0.59, 7.2, 8.2, 8.9], "RPBE": [-0.5, 0.75, 5.5, 6.8, 7.7], "bonds_at_the_saddle": "Si–H 2.02 Å", "log10_prefactor": 13.4}, {"step": "SiH2* → SiH* + H*", "times": "3", "rev-vdW-DF2": [-0.86, 0.38, 9.8, 10.5, 10.9], "r²SCAN+rVV10": [-0.9, 0.35, 10.1, 10.7, 11.1], "optB88-vdW": [-0.84, 0.41, 9.5, 10.2, 10.7], "RPBE": [-0.8, 0.33, 10.3, 10.9, 11.3], "bonds_at_the_saddle": "Si–H 2.12 Å", "log10_prefactor": 13.8}, {"step": "SiH* → Si* + H*", "times": "3", "rev-vdW-DF2": [-0.9, 0.25, 10.6, 11.0, 11.3], "r²SCAN+rVV10": [-0.99, 0.23, 10.7, 11.1, 11.4], "optB88-vdW": [-0.88, 0.27, 10.3, 10.7, 11.1], "RPBE": [-0.83, 0.26, 10.5, 10.9, 11.2], "bonds_at_the_saddle": "Si–H 2.11 Å", "log10_prefactor": 13.2}, {"step": "2 H* → H2*", "times": "6", "rev-vdW-DF2": [2.3, 2.41, -12.1, -7.6, -4.4], "r²SCAN+rVV10": [2.49, 2.59, -14.1, -9.2, -5.8], "optB88-vdW": [2.28, 2.4, -12.1, -7.5, -4.4], "RPBE": [2.16, 2.29, -10.9, -6.5, -3.5], "bonds_at_the_saddle": "H–H 0.84 Å", "log10_prefactor": 13.6}, {"step": "H2* → H2(g)", "times": "6", "rev-vdW-DF2": [0.38, 0.38, 10.9, 11.4, 11.8], "r²SCAN+rVV10": [0.42, 0.42, 10.5, 11.1, 11.5], "optB88-vdW": [0.36, 0.36, 11.2, 11.7, 12.0], "RPBE": [0.17, 0.17, 13.0, 13.1, 13.1], "log10_prefactor": 14.8}]}]}, "competing_reactions": {"fastest_steps_of_each_reactant_and_ligand": {"Ti(C6H6)2*": [{"step": "Ti(C6H6)2* → Ti(cyclo[CCHCHCHCHCH])(C6H6)* + H*", "values": "as above"}, {"step": "Ti(C6H6)2* → Ti(C6H6)* + C6H6*", "rev-vdW-DF2": [-1.55, 0.71, 6.0, 7.3, 8.1], "r²SCAN+rVV10": [-1.62, 0.72, 5.9, 7.2, 8.1], "optB88-vdW": [-1.43, 0.72, 5.9, 7.2, 8.1], "RPBE": [-1.17, 0.77, 5.4, 6.7, 7.7], "bonds_at_the_saddle": "Ti–C 2.39 Å", "log10_prefactor": 13.5}, {"step": "Ti(C6H6)2* → Ti(C6H6)2(g)", "rev-vdW-DF2": [2.57, 2.57, -8.5, -3.7, -0.4], "r²SCAN+rVV10": [2.69, 2.69, -9.8, -4.8, -1.3], "optB88-vdW": [2.52, 2.52, -7.9, -3.3, 0.0], "RPBE": [0.5, 0.5, 13.0, 13.1, 13.1], "log10_prefactor": 18.9}], "SiH4*": [{"step": "SiH4* → SiH3* + H*, with no saddle by assumption", "values": "as above"}, {"step": "SiH4* → SiH3* + H*", "rev-vdW-DF2": [-1.04, 0.42, 9.0, 9.7, 10.3], "r²SCAN+rVV10": [-1.08, 0.48, 8.3, 9.2, 9.8], "optB88-vdW": [-1.04, 0.43, 8.9, 9.6, 10.2], "RPBE": [-0.99, 0.48, 8.4, 9.2, 9.8], "bonds_at_the_saddle": "Si–H 2.81 Å", "log10_prefactor": 13.4}, {"step": "SiH4* → SiH4(g)", "rev-vdW-DF2": [2.4, 2.4, -8.9, -4.5, -1.4], "r²SCAN+rVV10": [2.57, 2.57, -10.7, -6.0, -2.7], "optB88-vdW": [2.27, 2.27, -7.5, -3.3, -0.4], "RPBE": [1.66, 1.66, -0.9, 2.1, 4.2], "log10_prefactor": 16.6}], "C6H6*": [{"step": "C6H6* → cyclo[CCHCHCHCHCH]* + H*", "rev-vdW-DF2": [-0.83, 0.98, 4.3, 5.8, 6.9], "r²SCAN+rVV10": [-0.83, 1.08, 3.2, 4.9, 6.1], "optB88-vdW": [-0.74, 1.1, 3.0, 4.7, 6.0], "RPBE": [-0.62, 1.13, 2.6, 4.4, 5.7], "bonds_at_the_saddle": "C–H 1.58 Å", "log10_prefactor": 14.4}, {"step": "C6H6* → C6H6(g)", "values": "as above"}]}, "the_precursor_alone": {"about": "One dose and purge of the precursor on the clean face at 400 °C, in rev-vdW-DF2's simulation.", "gases_given_off_less_taken_up_per_nm2": {"C6H6(g)": 13, "Ti(C6H6)2(g)": -7.5, "H2(g)": 2.2}, "left_on_each_nm2": {"Ti*": 4.2, "cyclo[CCCCHCHCH]*": 2.1, "H*": 2.1}, "one_of_its_routes": "Ti(C6H6)2(g) → Ti* + 2 C6H6(g)", "steps": [{"step": "Ti(C6H6)2(g) → Ti(C6H6)2*", "values": "as above"}, {"step": "Ti(C6H6)2* → Ti(cyclo[CCHCHCHCHCH])(C6H6)* + H*", "values": "as above"}, {"step": "Ti(cyclo[CCHCHCHCHCH])(C6H6)* → Ti(C6H6)* + cyclo[CCHCHCHCHCH]*", "values": "as above"}, {"step": "Ti(C6H6)* → Ti* + C6H6*", "times": "2", "values": "as above"}, {"step": "C6H6* → C6H6(g)", "times": "2", "values": "as above"}, {"step": "Ti* + cyclo[CCHCHCHCHCH]* → Ti(cyclo[CCHCHCHCHCH])*", "values": "as above"}, {"step": "Ti(cyclo[CCHCHCHCHCH])* + H* → Ti(C6H6)*", "values": "as above"}]}, "by_thermodynamics": {"about": "Each reactant's most favourable overall reaction by itself or with the film, whatever its rate, among the calculated solids and this network's gases, by rev-vdW-DF2's free energy at 300 °C.", "Ti(C6H6)2": {"reaction": "68/5 Ti5Si3(s) + Ti(C6H6)2(g) → 51/5 Ti5Si4(s) + 6 TiH2(s) + 12 TiC(s)", "electronic energy, and free energy at 200, 300 and 400 °C with each gas at 1 bar, in eV": {"rev-vdW-DF2": [-21.65, -20.61, -20.17, -19.71], "r²SCAN+rVV10": [-22.69, -21.65, -21.21, -20.75], "optB88-vdW": [-22.56, -21.52, -21.08, -20.62], "RPBE": [-13.92, -12.88, -12.44, -11.98]}, "agreement": "The functionals agree on the sign at 300 °C, where they differ by up to 8.77 eV, or 47% of its mean size."}, "SiH4": {"reaction": "13/5 Ti5Si3(s) + SiH4(g) → 11/5 Ti5Si4(s) + 2 TiH2(s)", "electronic energy, and free energy at 200, 300 and 400 °C with each gas at 1 bar, in eV": {"rev-vdW-DF2": [-3.05, -1.99, -1.78, -1.58], "r²SCAN+rVV10": [-3.14, -2.07, -1.87, -1.66], "optB88-vdW": [-3.02, -1.95, -1.75, -1.54], "RPBE": [-1.92, -0.85, -0.65, -0.44]}, "agreement": "The functionals agree on the sign at 300 °C, where they differ by up to 1.22 eV, or 81% of its mean size."}}, "decomposition_in_the_gas": {"method": "Single points in Gaussian bases in our DFT code, on PBE0-D3(BJ) structures, for the single steps that a search with the learned potential OrbMol-v2 found likeliest. Saddles have transition-state theory's rates, and bonds that break without one a ceiling, from rejoining at every collision. The rates are for 10 Pa of the vapour in 100 Pa of N2, and are forward ones alone, so less is lost where the products rejoin. Surfaces, chains and routes of several steps aren't counted, and can be far faster. Against 5 measured rates of silanes' and aluminium alkyls' eliminations at high pressure, the rates were off by a mean factor of 18.1 in ωB97M-V, 19.8 in PBE0-D3(BJ) and 86.0 in r²SCAN-D4. As free-energy barriers, in ωB97M-V, 8 differences between them of over 0.2 eV (0.68 on average) were 29% off, and 100% had the right sign. So ωB97M-V missed our pass mark (tenfold, with differences under 50% off and 85% right in sign). No transition metal's rate was checked, nor the slowing at low pressure. These rates aren't in the simulation.", "Ti(C6H6)2": {"fastest_at_400_°C": "Ti(C6H6)2 → Ti(C6H6) + C6H6", "doubts": ["Some of these results are doubtful; see the notes after them."], "log10 of a ceiling on the calculated channels' forward rate per second at 200, 300 and 400 °C": {"ωB97M-V": [-10.7, -5.3, -1.5], "PBE0-D3(BJ)": [-13.1, -7.3, -3.2], "r²SCAN-D4": [-14.2, -8.2, -4.0], "ωB97M(2)": [-18.5, -11.7, -7.0], "CCSD(T)": [-18.9, -12.1, -7.3]}, "notes_on_the_results": {"doubts": ["The fastest channel, Ti(C6H6)2 → Ti(C6H6) + C6H6, needs a change of spin, so its real rate may be lower by many powers of ten.", "ωB97M-V's energy of Ti(C6H6)2 → Ti(C6H6) + C6H6 is 75 kJ/mol below CCSD(T)'s 360 (both electronic), so the main value is unsure.", "The energy of Ti(C6H6)2 → Ti(C6H6) + C6H6 by ωB97M(2) lies 39 kJ/mol outside the other functionals' 286 to 318 (all electronic). Either side may be wrong."]}}, "SiH4": {"fastest_at_400_°C": "SiH4 → SiH2 + H2", "doubts": ["This molecule is one of the check's. At 837 °C and high pressure, ωB97M-V's rate for single molecules is 7.4 times too slow."], "log10 of the calculated channels' forward rate per second at 200, 300 and 400 °C": {"ωB97M-V": [-13.9, -9.4, -6.3], "PBE0-D3(BJ)": [-14.8, -10.2, -6.9], "r²SCAN-D4": [-15.2, -10.5, -7.2], "ωB97M(2)": [-14.9, -10.2, -7.0], "CCSD(T)": [-14.4, -9.8, -6.7]}}}}, "simulated_growth": {"about": "Simulated every 25 °C. Growth is the metal's atoms a nm² in the last cycle, and counts from 0.15. It's unlimited, as in chemical vapour deposition, if it's over 30 or if a dose of the precursor by itself still deposits over a quarter as much after 200 to 1,900 s of it, on the shared steps, which lack any traps or routes that this cycle's add. That deposit may then still be changing, by tenfold or more. What one reactant deposits otherwise is named at about that share, and etching is a net loss of the metal. Such rates assume an endless supply of gas. Self-limited growth needn't be saturated, since the cycle may clear the residues that stop a reactant by itself. A window is where growth is self-limited, the metal's share of the deposit is within 9 at.% of the film's, the precursor doesn't go on depositing with its residues, and no foreign solid is named. One is named only if it's favoured at the end of every dose (in unlimited growth, of the precursor's), among the elements and the incomplete set of compounds, nearly all binary, that were calculated. The face also has to hold over one atom a nm² of each of its foreign elements, even if only in whole ligands, so a solid may be favoured within a window too. Of several, the one that gains most for each of its atoms is named, though another may be more stable. Wherever growth passed those tests as self-limited, up to five cycles were also run with the precursor's dose 100 times as long, and likewise with that of any co-reactant with Al or Zn. The precursor's part of a deposit is its metal, and that co-reactant's is all the rest. Unless that part was then under 4.5 atoms a nm², or under 7.5 times the usual growth, whole runs followed with the dose 10 and 100 times as long, and one that swings gives its mean. A rise from one length to the next is steep if each usual dose's length adds over 0.15 atoms a nm², and over a quarter of the usual growth. Growth doesn't count as self-limited where that part passes 45 atoms a nm² (80 for the precursor on a metal, with a co-reactant of Si or B, or with one of Al or Zn where the precursor alone deposits under 0.15) with or after a steep rise, even if it then levels off. Where the hundredfold dose gave under 45, but over 13.5 and over 22.5 times the usual growth, a dose 1,000 times as long was run too, which counts only if its own rise is steep. All those runs start from the clean face, which a longer dose can poison sooner, so a rise can be missed. The amounts are given up to 400 °C, and not for the further runs. All four functionals put every checked deposition from a halide, a carbonyl or RuO4 too far uphill, by about half of its enthalpy's mean size, so a lack of growth, or etching, may be false even where they agree.", "doubt": "Any metal from the precursor by itself grows at this compound face's rates, though it would soon cover the face, so such growth may be false. The precursor's carbon has no sink in the model's main runs, so any that stays shuts the face, and limits the growth by assumption. A lack of deposition by the precursor alone, or a window's upper end, is therefore no sign that it's stable. In the other limit, if its carbon can also become graphite with no barrier, which may be too easy, the precursor alone still stops up to 650 °C in rev-vdW-DF2. Other residues, or fragments that don't reach bare C, can still shut the face, so that is no sign of stability either. Growth counts as self-limited at 200 °C in RPBE, though it's unlimited at a lower temperature. Only thresholds tell the two apart, so it may still rise in step with the dose.", "rev-vdW-DF2": {"outcomes": {"50 to 75 °C": "no growth of Ti5Si3", "100 to 150 °C": "no growth of Ti5Si3, with solid TiH2 favoured", "175 to 250 °C": "no growth of Ti5Si3", "275 to 650 °C": "no growth of Ti5Si3, with solid SiC favoured"}, "°C": [100, 150, 200, 250, 300, 350, 400], "Ti in a cycle": [0, 0.014, 0.027, 0, 0, 0, 0], "Si in a cycle": [0, 0.0059, 0.054, 0, 0, 0, 0], "Ti from the precursor alone, with no sink for its carbon": [0, 0, 0, 0.025, 0, 0, 0], "Ti from the precursor alone, if its residues can form solids, and its carbon graphite, with no barrier": [0, 0, 0, 0.025, 0, 0, 0], "still_changing_in_the_last_cycle": "175 to 225 °C", "C left in broken ligands by its first dose": [8.9, 8.9, 8.9, 9.3, 12, 13, 13], "at_400_°C_where_the_cycles_give_no_growth": {"left_on_each_nm2": {"Si*": 17, "H*": 2.1, "C*": 1.5, "cyclo[CCCCHCHCH]*": 1.3}}}, "r²SCAN+rVV10": {"outcomes": {"50 to 125 °C": "no growth of Ti5Si3", "150 to 200 °C": "no growth of Ti5Si3, with solid TiH2 favoured", "225 °C": "self-limited growth, with solid TiH2 favoured", "250 to 275 °C": "no growth of Ti5Si3", "300 to 650 °C": "no growth of Ti5Si3, with solid SiC favoured"}, "°C": [100, 150, 200, 250, 300, 350, 400], "Ti in a cycle": [0, 0.0088, 0.061, 0, 0, 0], "Si in a cycle": [0, 0, 0.011, 0.18, 0, 0, 0], "Ti from the precursor alone, with no sink for its carbon": [0, 0, 0, 0, 0, 0], "Ti from the precursor alone, if its residues can form solids, and its carbon graphite, with no barrier": [0, 0, 0, 0, 0, 0], "atoms a nm² in a cycle with longer doses of Ti(C6H6)2": {"225 °C": {"times as long": [1, 10, 100, 1000], "Ti": [3.5, 33, 100], "Si": [0.5, 2.9, 5.7]}}, "still_changing_in_the_last_cycle": "200 and 250 to 275 °C", "earlier_cycles_that_did_grow_where_the_last_doesn't,_if_ten_or_more": {"250 °C": 35, "275 °C": 17}, "C left in broken ligands by its first dose": [8.9, 8.9, 8.9, 8.9, 9.8, 12, 12], "at_200_°C_where_the_cycles_give_no_growth": {"left_on_each_nm2": {"SiH4*": 5.4, "H*": 5.1, "Ti*": 3.9, "Ti(cyclo[CCHCHCHCHCH])(C6H6)*": 1.5}, "most_limiting_step": "Ti(C6H6)2* → Ti(C6H6)* + C6H6*, in the dose and purge of Ti(C6H6)2. Its barrier on the bare face is 0.72 eV. Made ten times faster both ways, it raises the growth a few cycles later from 0.068 to 0.8, the most of 9 tried that pile up no residue. Over the last 20 of 200 more cycles the mean growth is 0.8 with that haste, and 0.081 without."}}, "optB88-vdW": {"outcomes": {"50 °C": "no growth of Ti5Si3", "75 to 150 °C": "no growth of Ti5Si3, with solid TiH2 favoured", "175 °C": "self-limited growth, off the film's composition, with solid TiH2 favoured", "200 °C": "no growth of Ti5Si3; a dose converts or removes nearly all of the main solid within reach, so the amounts may depend on that assumed depth", "225 to 250 °C": "no growth of Ti5Si3", "275 to 650 °C": "no growth of Ti5Si3, with solid SiC favoured"}, "°C": [100, 150, 200, 250, 300, 350, 400], "Ti in a cycle": [0, 0.052, 0.012, 0, 0, 0, 0], "Si in a cycle": [0, 0.0061, 0.11, 0, 0, 0, 0], "Ti from the precursor alone, with no sink for its carbon": [0, 0, 0, 0.025, 0, 0, 0], "Ti from the precursor alone, if its residues can form solids, and its carbon graphite, with no barrier": [0, 0, 0, 0.025, 0, 0, 0], "atoms a nm² in a cycle with longer doses of Ti(C6H6)2": {"175 °C": {"times as long": [1, 10, 100, 1000], "Ti": [0.2, 1.8, 17, 150], "Si": [0.066, 0.12, 0.65, 5.2]}}, "still_changing_in_the_last_cycle": "125 to 150 and 200 to 225 °C", "earlier_cycles_that_did_grow_where_the_last_doesn't,_if_ten_or_more": {"200 °C": 18}, "C left in broken ligands by its first dose": [8.9, 8.9, 9.1, 11, 12, 12, 13], "at_150_°C_where_the_cycles_give_no_growth": {"left_on_each_nm2": {"SiH4*": 5.4, "H*": 5.3, "Ti*": 3.4, "Ti(cyclo[CCHCHCHCHCH])(C6H6)*": 1.4}, "most_limiting_step": "Ti(C6H6)2* → Ti(C6H6)* + C6H6*, in the dose and purge of Ti(C6H6)2. Its barrier on the bare face is 0.72 eV. Made ten times faster both ways, it raises the growth a few cycles later from 0.058 to 0.65, the most of 9 tried that pile up no residue. Over the last 20 of 200 more cycles the mean growth is 0.66 with that haste, and 0.069 without."}}, "RPBE": {"outcomes": {"50 to 75 °C": "no growth of Ti5Si3", "100 to 175 °C": "unlimited growth, off the film's composition, with solid TiH2 favoured", "225 to 325 °C": "no growth of Ti5Si3", "350 to 650 °C": "no growth of Ti5Si3, with solid SiC favoured"}, "°C": [100, 150, 200, 250, 300, 350, 400], "Ti in a cycle": [0.2, 0.53, 3.1, 0, 0, 0, 0], "Si in a cycle": [0, 0.059, 1.2, 0, 0, 0, 0], "Ti from the precursor alone, with no sink for its carbon": [0.052, 0.55, 0.098, 0.027, 0, 0, 0], "Ti from the precursor alone, if its residues can form solids, and its carbon graphite, with no barrier": [0.052, 0.55, 0.098, 0.027, 0, 0, 0.01], "atoms a nm² in a cycle with longer doses of Ti(C6H6)2": {"200 °C, where a longer dose's amounts are still changing": {"times as long": [1, 10, 100], "Ti": [3.1, 31, 29], "Si": [1.2, 1.5, 1.7]}}, "still_changing_in_the_last_cycle": "75 °C", "C left in broken ligands by its first dose": [9.3, 6.5, 6.5, 6.9, 7.6, 8.8, 8.8], "at_75_°C_where_the_cycles_give_no_growth": {"left_on_each_nm2": {"SiH4*": 5.3, "H*": 3.5, "Ti(cyclo[CCHCHCHCHCH])(C6H6)*": 1.0, "Ti(C6H6)*": 0.5}}}, "rev-vdW-DF2, if every adsorbate crowds every other": {"50 to 150 °C": "no growth of Ti5Si3, with solid TiH2 favoured", "175 to 200 °C": "no growth of Ti5Si3", "225 to 250 °C": "unlimited growth, off the film's composition", "275 °C": "no growth of Ti5Si3, with solid TiH2 favoured", "300 °C": "growth, with solid TiH2 favoured; the deposit rises steeply with a longer dose of Ti(C6H6)2, to several layers", "325 to 350 °C": "no growth of Ti5Si3", "375 to 425 °C": "no growth of Ti5Si3, with solid SiC favoured", "450 to 500 °C": "no growth of Ti5Si3", "525 to 550 °C": "no growth of Ti5Si3; the precursor by itself deposits more if its residues can form Ti8C5", "575 to 625 °C": "no growth of Ti5Si3, with solid SiC favoured; the precursor by itself deposits more if its residues can form Ti8C5", "650 °C": "no growth of Ti5Si3, with solid SiC favoured"}}, "one_simulated_cycle": {"about": "Cycle 100 of rev-vdW-DF2's simulation at 400 °C, on each nm². Only the largest amounts are given.", "doses": [{"dose": "Ti(C6H6)2", "gases_given_off_less_taken_up": {}, "left_after_its_purge": {"Si*": 17, "H*": 2.1, "C*": 1.5, "cyclo[CCCCHCHCH]*": 1.3, "CHCHCC*": 0.54, "CHCC*": 0.31}, "change_in_solids": {}}, {"dose": "SiH4", "gases_given_off_less_taken_up": {}, "left_after_its_purge": {"Si*": 17, "H*": 2.1, "C*": 1.5, "cyclo[CCCCHCHCH]*": 1.3, "CHCHCC*": 0.54, "CHCC*": 0.32}, "change_in_solids": {}}]}, "simulated_window_up_to_400_°C": {"rev-vdW-DF2": "none", "r²SCAN+rVV10": "none", "optB88-vdW": "none", "RPBE": "none", "agreement": "No functional has one.", "rev-vdW-DF2, if every adsorbate crowds every other": "none", "self-limited growth, without the window's other conditions": {"rev-vdW-DF2": "none", "r²SCAN+rVV10": "225 °C", "optB88-vdW": "175 °C", "RPBE": "200 °C"}}}